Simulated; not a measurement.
{"formula": "C2H6MnO6P2", "space_group": "P-1", "property": "relaxed structure and formation energy", "method": {"name": "r²SCAN+rVV10", "program": "dft", "known_error": "On molecular and organic crystals with hydrogen in our tests, none with a Hubbard U, it put 14 formation energies 0.1 eV per atom below their measured enthalpies, and made volumes 5% too small, on average. Its competing phases and elements may have used any of our builds. Put on one zero, their energies agreed within 0.13 meV per atom in nine of ten, but about one magnetic run in fifty ended in another state."}, "notes": ["The hull is built from a list of measured and predicted phases of these elements, in the same method. Most of those were relaxed by a learned potential and then loosely by DFT, which in a few left the potential's cell as it was.", "In our tests the cohesive energies of 22 transition metals missed by 0.4 eV per atom on average, and a compound carries its elements' errors in proportion.", "The formation energy leaves out zero-point energy, which matters with so much hydrogen.", "The groups are judged by their atoms' distances, and leave out bonds to metals.", "A label such as H1 counts that element's sites, in the structure's order.", "Our list of phases has no other structure of this formula, so none was compared.", "Without a U, the gap in r²SCAN+rVV10 of a compound with moments on an open d shell can be several times too narrow.", "r²SCAN+rVV10 can choose the wrong magnetic order, or give one to a crystal that really has none."], "caution": "Some of these results are doubtful; see the notes after them.", "values": {"formation_energy_eV_per_atom": -1.324, "energy_above_hull_meV_per_atom": 34, "cohesive_energy_eV_per_atom": 4.68, "band_gap_eV": 3.79, "gap_is_direct": false, "least_direct_gap_eV": 4.05, "density_g_per_cm3": 2.52, "volume_Å3_per_atom": 9.4, "magnetic_order": "ferromagnetic", "kind_of_order_is_decided_in_this_method": false, "net_moment_μB_per_formula_unit": 5.0, "covalent_groups_of_non_metals_per_formula_unit": {"C2H6O6P2": 1}, "dimensions_of_bonding": 3, "is_polar": false, "nearest_neighbours_Å": {"H–O": 1.0, "H–C": 1.09, "P–O": 1.5, "Mn–O": 2.07}, "neighbours": {"Mn": "6 O at 2.07 to 2.30 Å [MnO₆ octahedron, uneven bonds, angles 75 to 110°]", "H1 and H5": "1 O at 1.00 to 1.01 Å, facing 1 O at 1.57 to 1.60 Å (O–H···O 173 to 178°)", "H2, H3, H4 and H6": "1 C at 1.09 Å", "C1 and C2": "2 H at 1.09 Å (106 to 108° apart), 1 C at 1.52 to 1.53 Å and 1 P at 1.80 Å (C–C–P 112 to 114°)", "P1 and P2": "3 O at 1.50 to 1.60 Å and 1 C at 1.80 Å", "O1": "1 P at 1.52 Å and 2 Mn at 2.20 and 2.25 Å", "O2": "1 H at 1.00 Å and 1 P at 1.57 Å", "O3": "1 H at 1.01 Å, 1 P at 1.60 Å and 1 Mn at 2.30 Å (P–O–Mn 143°)", "O4, O5 and O6": "1 P at 1.50 to 1.52 Å and 1 Mn at 2.07 to 2.18 Å (P–O–Mn 130 to 147°)"}, "shortest_distances_of_other_pairs_Å": {"Mn–Mn": 3.5}, "lowest_mixture_of_other_formulas": [{"formula": "MnP2O6", "space_group": "C2/c", "share_of_atoms": 0.529, "formation_energy_eV_per_atom": -2.351}, {"formula": "CH4", "space_group": "I-43m", "share_of_atoms": 0.441, "formation_energy_eV_per_atom": -0.258, "structure_is_from": "the Materials Project"}, {"formula": "C", "share_of_atoms": 0.029}], "energy_above_that_mixture_meV_per_atom": 34}, "measured": ["Measured at 298 K: a = 5.498 Å, b = 7.715 Å, c = 8.093 Å, α = 82.99°, β = 75.57° and γ = 80.58° (Merrill and Cheetham, Inorganic Chemistry, 2006; COD 4307291). The relaxed volume is 2.2% smaller. In the measured cell, the relaxed fractional coordinates put every atom but H within 0.03 Å of its measured place, and every H within 0.30 Å. A measured place of H is often rough, above all where it was found with X-rays, which hardly see H and put it too near the atom that it is bonded to.", "Measured: volume 9.61 Å³/atom (298 K, diffraction)."], "structure": {"cell": {"a": 5.456, "b": 7.652, "c": 8.038, "alpha": 83.28, "beta": 75.62, "gamma": 80.56}, "sites": [["Mn", "2i", 0.2024, 0.2969, 0.4927], ["H", "2i", 0.0278, 0.8511, 0.7262], ["H", "2i", 0.1822, 0.3319, 0.9415], ["H", "2i", 0.2572, 0.4998, 0.0473], ["H", "2i", 0.2164, 0.9824, 0.0215], ["H", "2i", 0.2905, 0.6396, 0.3231], ["H", "2i", 0.4647, 0.8053, -0.0035], ["C", "2i", 0.1426, 0.4737, 0.9612], ["C", "2i", 0.4061, 0.9367, 0.0457], ["P", "2i", 0.2437, 0.588, 0.7525], ["P", "2i", 0.3664, 0.9111, 0.2758], ["O", "2i", 0.0916, 0.537, 0.6347], ["O", "2i", 0.1756, 0.7924, 0.7757], ["O", "2i", 0.1836, 0.7603, 0.333], ["O", "2i", 0.2145, 0.0809, 0.3486], ["O", "2i", 0.3854, 0.1563, 0.6745], ["O", "2i", 0.4667, 0.4503, 0.3085]], "relaxed_in": "r²SCAN+rVV10", "before_relaxation": {"source": "a measured one from the Crystallography Open Database", "space_group": "P-1", "cell": {"a": 5.498, "b": 7.715, "c": 8.093, "alpha": 82.99, "beta": 75.57, "gamma": 80.58}, "sites": [["Mn", "2i", 0.2034, 0.2963, 0.4925], ["H", "2i", 0.06, 0.831, 0.733], ["H", "2i", 0.174, 0.35, 0.944], ["H", "2i", 0.243, 0.499, 0.031], ["H", "2i", 0.25, 0.971, 0.026], ["H", "2i", 0.274, 0.678, 0.319], ["H", "2i", 0.46, 0.823, 0.009], ["C", "2i", 0.142, 0.4757, 0.9607], ["C", "2i", 0.4064, 0.9376, 0.0469], ["P", "2i", 0.2417, 0.5876, 0.7521], ["P", "2i", 0.3676, 0.9122, 0.2757], ["O", "2i", 0.0906, 0.5369, 0.6355], ["O", "2i", 0.1737, 0.7897, 0.7754], ["O", "2i", 0.185, 0.7636, 0.3337], ["O", "2i", 0.219, 0.0805, 0.3477], ["O", "2i", 0.3863, 0.1556, 0.6756], ["O", "2i", 0.4719, 0.4502, 0.3092]]}}, "notes_on_the_results": {"notes": ["DFT reaches this structure both by itself and after a learned potential has taken the relaxation's first steps. No distortion of lower symmetry was looked for, except any that an order of spins or orbitals brings, so the crystal may be unstable against one.", "Another state ties with parallel spins, which are shown by convention.", "The lowest orders that were compared lie within 1 meV per magnetic atom of each other, so in this method the crystal would order only below about 10 K, if at all, unless other pairs of spins couple more strongly.", "Through its 6 O, Mn shares an edge with 1 Mn, and corners with 6 P. Through its 1 C and 3 O, each P shares corners with 3 Mn.", "The formation energy is relative to antiferromagnetic δ-Mn (lower in r²SCAN+rVV10 than its usual form), H₂ molecules, graphite, black P (measured enthalpies usually start from red P or else from white P, which lies higher) and O₂ molecules.", "The relaxed crystal is itself among the listed phases, and the Materials Project or the COD lists a sample in its space group.", "The magnetic order is undecided, since the lowest states are too close to rank with confidence.", "The gap depends on the order: in r²SCAN+rVV10 and on the same k-points, another state, with opposed spins and no net moment, has a gap that is 0.14 eV wider.", "The band gap runs from the top of the valence bands at a point near k = (0.37, −0.13, 0.61) in the majority spin to the bottom of the conduction bands at a point near k = (0.25, 0.31, −0.18) in the other. The least direct gap within one spin lies at Γ. Here k is in the reciprocal axes of the conventional cell."]}, "run_times": {"relaxation_and_ground_state": ["The learned potential PET-OMat, first guess at the structure, which DFT may not use (34 atoms): 17 s on 4 vCPUs (AMD EPYC).", "r²SCAN+rVV10 single point, 23 runs (spin-polarised): from 10 s (34 atoms, 48 k-points, light settings) to 41 s (68 atoms, 72 k-points) on 16 vCPUs (AMD EPYC), summing to 6.5 min.", "r²SCAN+rVV10 relaxation, 2 runs (34 atoms, spin-polarised): 23 s (24 k-points, 9 steps) and 30 s (36 k-points, 8 steps) on 16 vCPUs (AMD EPYC).", "r²SCAN+rVV10 single point with band energies, 2 runs (34 atoms, 144 k-points, spin-polarised): 36 s (bands at 30 k-points) and 44 s (bands at 129 k-points) on 16 vCPUs (AMD EPYC).", "Together these used 2.3 vCPU-hours."]}}